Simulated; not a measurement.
{"formula": "Sr2Ta2O7", "space_group": "Cmc2_1", "property": "relaxed structure and formation energy", "method": {"name": "r²SCAN", "program": "dft", "known_error": "On oxides and halides in our tests, it missed measured formation enthalpies by 0.07 eV per atom and volumes by 1% on average. Its competing phases and elements may have used one too. Put on one zero, their energies agreed within 0.13 meV per atom in nine of ten, but about one magnetic run in fifty ended in another state."}, "notes": ["A learned potential took the relaxation's first steps, and DFT finished it. No distortion of lower symmetry was looked for, except any that an order of spins or orbitals brings, so the crystal may be unstable against one.", "The values with spin–orbit coupling rest on a further run, with no atom moved. All the others leave it out.", "The hull is built from a list of measured and predicted phases of these elements, in the same method. Most of those were relaxed by a learned potential and then loosely by DFT, which in a few left the potential's cell as it was.", "In our tests the cohesive energies of 22 transition metals missed by 0.4 eV per atom on average, and a compound carries its elements' errors in proportion.", "A label such as Sr1 counts that element's sites, in the structure's order.", "The formation energy is relative to fcc Sr (ferromagnetic in r²SCAN, unlike the real metal; the moments lower that metal by about 8 meV per Sr atom), bcc Ta and O₂ molecules.", "In a wide-gap oxide of Ti, V, Nb, Ta, Mo or W, the gap in r²SCAN is typically 0 to 15% below the measured edge of absorption, by our tests."], "structure": {"cell": {"a": 3.959, "b": 27.291, "c": 5.7}, "sites": [["Sr", "4a", 0, 0.0533, 0], ["Sr", "4a", 0, 0.2133, 0.4838], ["Ta", "4a", 0, 0.3402, 0.4919], ["Ta", "4a", 0, 0.4449, 0.9975], ["O", "4a", 0, 0.0471, 0.501], ["O", "4a", 0, 0.1494, 0.998], ["O", "4a", 0, 0.292, 0.7234], ["O", "4a", 0, 0.2954, 0.2471], ["O", "4a", 0, 0.3985, 0.7513], ["O", "4a", 0, 0.403, 0.2668], ["O", "4a", 0, 0.4979, 0.7413]], "relaxed_in": "r²SCAN", "before_relaxation": {"source": "a calculated one from the Materials Project", "space_group": "Cmc2_1", "cell": {"a": 3.962, "b": 27.354, "c": 5.711}, "sites": [["Sr", "4a", 0, 0.0531, 0], ["Sr", "4a", 0, 0.2136, 0.4869], ["Ta", "4a", 0, 0.3405, 0.4933], ["Ta", "4a", 0, 0.445, 0.9978], ["O", "4a", 0, 0.0468, 0.5004], ["O", "4a", 0, 0.1491, 0.9979], ["O", "4a", 0, 0.2925, 0.7262], ["O", "4a", 0, 0.2952, 0.2495], ["O", "4a", 0, 0.399, 0.7493], ["O", "4a", 0, 0.4027, 0.2652], ["O", "4a", 0, 0.4982, 0.7419]]}}, "values": {"formation_energy_eV_per_atom": -3.331, "energy_above_hull_meV_per_atom": 0, "cohesive_energy_eV_per_atom": 6.91, "band_gap_eV": 3.5, "gap_is_direct": true, "least_direct_gap_eV": 3.5, "density_g_per_cm3": 7.0, "volume_Å3_per_atom": 14.0, "magnetic_order": "none", "formation_energy_with_spin_orbit_eV_per_atom": -3.328, "band_gap_with_spin_orbit_eV": 3.46, "least_direct_gap_with_spin_orbit_eV": 3.46, "dimensions_of_bonding": 3, "is_polar": true, "nearest_neighbours_Å": {"Ta–O": 1.86, "Sr–O": 2.48}, "neighbours": {"Sr1": "12 O at 2.62 to 2.90 Å [SrO₁₂ cuboctahedron]", "Sr2": "7 O (6 at 2.48 to 2.62 and 1 at 3.27 Å) [1 more O at 3.41 Å]", "Ta1 and Ta2": "6 O at 1.86 to 2.17 Å [TaO₆ octahedron, uneven bonds, angles 80 to 101°]", "O1": "2 Ta at 1.99 Å (167° apart) and 3 Sr (1 at 2.74, 1 at 2.85 and 1 at 2.86 Å)", "O2": "2 Ta at 2.00 Å (164° apart) and 2 Sr at 2.62 and 3.27 Å", "O3 and O4": "1 Ta at 1.86 Å and 3 Sr at 2.48 to 2.62 Å", "O5": "2 Ta at 1.89 and 2.17 Å (175° apart) and 2 Sr at 2.77 Å", "O6": "2 Ta at 1.92 and 2.14 Å (164° apart) and 2 Sr at 2.67 Å", "O7": "2 Ta at 2.05 and 2.09 Å (176° apart) and 4 Sr (2 at 2.79 and 2 at 2.90 Å)"}, "shortest_distances_of_other_pairs_Å": {"Sr–Ta": 3.46, "Sr–Sr": 3.96, "Ta–Ta": 3.96}, "lowest_mixture_of_other_formulas": [{"formula": "Sr5Ta4O15", "space_group": "P-3c1", "share_of_atoms": 0.727, "formation_energy_eV_per_atom": -3.329, "structure_is_from": "the Materials Project"}, {"formula": "SrTa2O6", "space_group": "Pnma", "share_of_atoms": 0.273, "formation_energy_eV_per_atom": -3.296, "structure_is_from": "the Materials Project"}], "energy_above_that_mixture_meV_per_atom": -11}, "measured": ["Measured on Sr2Ta2O7 (Cmcm): band gap 4.6 eV.", "Measured on Sr2Ta2O7 (Cmcm): band gap 4.5 eV.", "Measured on Sr2Ta2O7 (Cmcm): band gap 4.6 eV (powder).", "Measured: volume 13.84 Å³/atom (diffraction)."], "notes_on_the_results": {"notes": ["Through its 12 O, Sr1 shares faces with 4 Sr and 8 Ta, and corners with 7 Sr. Through its 7 O, Sr2 shares edges with 6 Sr and 3 Ta, and corners with 1 Sr and 2 Ta. Through its 6 O, Ta1 shares faces with 2 Sr, edges with 3 Sr, and corners with 2 Sr and 4 Ta (Ta–O–Ta 164 to 175°). Through its 6 O, Ta2 shares faces with 6 Sr, and corners with 6 Ta (Ta–O–Ta 164 to 176°).", "Another structure of this formula, one from the Materials Project in space group Cmcm, is level with the crystal, and has nearly the same volume.", "The relaxed crystal is itself among the listed phases, one from the Materials Project, and the Materials Project or the COD lists a sample in its space group.", "No moments survive from a start with parallel spins.", "The band gap is direct, at Γ."]}, "run_times": {"relaxation_and_ground_state": ["r²SCAN single point, 2 runs (22 atoms): 12 s (20 k-points) and 38 s (40 k-points, spin-polarised) on 4 vCPUs (AMD EPYC).", "r²SCAN relaxation, 3 runs (22 atoms): from 13 s (40 k-points, 5 steps) to 19 s (40 k-points, 9 steps) on 16 vCPUs (AMD EPYC), summing to 47 s.", "r²SCAN single point with band energies (22 atoms, 40 k-points, bands at 62 k-points): 16 s on 16 vCPUs (AMD EPYC).", "r²SCAN single point with band energies (22 atoms, 40 k-points, bands at 16 k-points): 23 s on 4 vCPUs (AMD EPYC).", "r²SCAN+SOC single point with band energies (22 atoms, 20 k-points, bands at 10 k-points): 20 s on 16 vCPUs (AMD EPYC).", "Together these used 27 vCPU-minutes."]}}